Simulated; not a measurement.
{"formula": "Ca3BiN", "space_group": "Pm-3m", "property": "band gap's change with temperature", "method": {"name": "the non-adiabatic theory of Allen, Heine and Cardona, with r²SCAN's electrons and harmonic phonons from displaced atoms in a supercell, and a learned potential's thermal expansion", "program": "VASP 6.6.1, with our DFT code for the Born charges, the electronic permittivity and the expansion's effect on the gap; UPET 0.3.1 for the learned potentials; phonopy 4.13.0 to test the phonons; and our own scripts for the force constants, the longest polar waves, Fröhlich's estimate and the expansion", "known_error": "In our tests on tetrahedral group IV, III–V and II–VI semiconductors, 12 slopes near 300 K were typically 12% off measurement, mostly too gentle, and 15 zero-point shifts 40% off (most against the values in Miglio et al., arXiv:2011.12765), mostly too large in size, but other crystals may err far more: in LiH the method missed nearly all of the gap's measured fall from 0 to 300 K."}, "notes": ["Each shift, and each change of the cell, is from the static crystal, whose atoms are at rest. A band edge's shift is positive upward in energy. The edges' wave vectors are the ground state's, and a real or warm crystal may order its valleys otherwise. Excitons, spin–orbit coupling and the phonons' anharmonicity are left out.", "The thermal expansion is by the quasi-harmonic approximation to first order, in the learned potential PET-OMAD, on a structure that the potential relaxed and DFT didn't. Its strains are put on the cell that is given, and DFT gives their effect on the gap.", "Such potentials' expansions are typically 10 to 20% off measurement, and sometimes far more.", "The phonons were calculated in one supercell, of 40 atoms and with one wave vector for its electrons, and interpolated to a mesh of 22×22×22, with a correction for longer polar waves.", "With Bi, spin–orbit coupling can change an edge and its shift.", "Fröhlich's binding, αħω, is what the field of the polar phonons alone would give a carrier at its band edge, and is only for comparison. Its mass is the square of the mean of √m over directions and over the edge's bands, a polar phonon's energy from the edge.", "The gap at 300 K is the ground state's gap without spin–orbit coupling plus the shift, so it has that gap's error.", "The remaining notes are on the crystal's structure and ground state.", "The ground state's two gaps alone don't show whether spin–orbit coupling has inverted the bands.", "Without spin–orbit coupling, the gap in r²SCAN of a compound of Pb, Bi or Po can be far wider than the real one, as it is in PbTe and Bi₂Te₃.", "With spin–orbit coupling a gap in r²SCAN is usually too narrow, unless the bands are inverted, so it needn't be nearer the real one than the gap without."], "values": {"slope_at_300_K_meV_per_K": 0.1, "zero_point_shift_meV": -29, "shift_at_300_K_meV": -1, "change_from_0_to_300_K_meV": 28, "band_gap_at_300_K_in_r²SCAN_eV": 0.73, "by_vibrations_at_a_fixed_lattice": {"slope_at_300_K_meV_per_K": 0.04, "zero_point_shift_meV": -38, "shift_at_300_K_meV": -22}, "by_thermal_expansion": {"slope_at_300_K_meV_per_K": 0.06, "zero_point_shift_meV": 9, "shift_at_300_K_meV": 21}, "valence_edge_at_a_fixed_lattice": {"at": "Γ", "slope_at_300_K_meV_per_K": -0.09, "zero_point_shift_meV": 9, "shift_at_300_K_meV": -13}, "conduction_edge_at_a_fixed_lattice": {"at": "Γ", "slope_at_300_K_meV_per_K": -0.05, "zero_point_shift_meV": -29, "shift_at_300_K_meV": -35}, "frohlich_coupling": {"hole": 0.58, "electron": 0.61}, "frohlich_binding_meV": {"hole": 22, "electron": 23}, "frohlich_mass_m_e": {"hole": 0.23, "electron": 0.26}, "mean_electronic_permittivity": 9.7, "mean_static_permittivity": 23.8, "mean_polar_phonon_meV": 38, "mean_phonon_meV": 24, "rms_displacement_along_one_axis_pm": {"N": {"0 K": 5.9, "300 K": 8.1}, "Ca": {"0 K": 5.2, "300 K": 9.4}, "Bi": {"0 K": 3.4, "300 K": 8.8}}, "volume_change_in_a_learned_potential_percent": {"0 K": 0.63, "300 K": 1.54}}, "structure": {"cell": {"a": 4.885}, "sites": [["Ca", "3c", 0, 0.5, 0.5], ["Bi", "1a", 0, 0, 0], ["N", "1b", 0.5, 0.5, 0.5]], "relaxed_in": "r²SCAN", "starting_structure": "a measured one from the Crystallography Open Database"}, "ground_state": {"method": "r²SCAN", "program": "our DFT code", "energy_above_hull_meV_per_atom": 0, "band_gap_eV": 0.73, "band_gap_with_spin_orbit_eV": 0.39, "magnetic_order": "none"}, "notes_on_the_results": {"notes": ["A second learned potential, PET-MAD, gives its own expansion, likewise of a structure that it relaxed, which moves the gap by +10 meV at 0 K and +23 meV at 300 K, with a slope of +0.061 meV/K.", "Halving that mesh moves the shifts at 0 and 300 K by 12 and 8 meV, and the slope by 0.02 meV/K.", "In VASP's runs for the vibrations, the gap between the wave vectors of the ground state's edges is 0.74 eV before any shift.", "The gap's slope is positive here, in all or at a fixed lattice, and we haven't shown that this method gets any gap's widening right. Such a slope can hang on soft vibrations, which depend on the functional."]}, "run_times": {"this_property": ["Our DFT code, r²SCAN DFPT permittivity and Born charges with their ground state (5 atoms, 500 k-points, 2,916-point k-mesh for the density and further k-points of its own for the field's response): 71 s on 4 vCPUs (AMD EPYC).", "The learned potential PET-OMAD, relaxation, and quasi-harmonic phonons in supercells (5-atom unit cell): 33 s on 4 vCPUs (AMD EPYC).", "Our DFT code, r²SCAN single point, 7 runs (5 atoms, 500 k-points): 3 to 7 s each on 4 vCPUs, summing to 42 s.", "Our DFT code, r²SCAN single point with band energies, 7 runs (5 atoms, 256 k-points, bands at 19 k-points): 3 to 9 s each on 4 vCPUs, summing to 46 s.", "The learned potential PET-MAD, relaxation, and quasi-harmonic phonons in supercells (5-atom unit cell): 51 s on 4 vCPUs (AMD EPYC)."]}}